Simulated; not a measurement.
{"film": "amorphous In–Ga–Zn oxide (In:Ga:Zn = 4:1:1)", "defect": "one added F", "series": "Added F atoms in amorphous In–Ga–Zn oxide (In:Ga:Zn = 4:1:1), from site to site", "method": "Plane-wave PAW DFT in our DFT code, at the one k-point (¼, ¼, ¼) and at the film's own fixed lattice. r²SCAN found the structures, with the middle of a smooth cutoff at 330 eV in the searches and then at 540 eV. HSE06, DD-PBE0 and HISS are single points at those structures, at 510 eV. DD-PBE0 has 1/ε∞ = 0.257 of exact exchange, by the film's calculated ε∞, and HISS is a double range-separated hybrid. An even number of electrons was relaxed without spin, and then tested for a lower magnetic state in r²SCAN, but not in the hybrids. \"HSE06, relaxed\" is no single point, but has each structure converged again in HSE06. At each charge DFT relaxed starting structures about the site. Where a first round of those gave a form of the wanted sort, with an even number of electrons, a learned potential proposed more. The lowest form of that sort was taken, which needn't be the lowest in the cell. Where hops were searched, it then settled, step by step, into any lower minimum that it reaches with its charge kept, either over less than 0.2 eV or, if that minimum is no hop away, by a way no higher than its lowest hop. The film wasn't annealed about it. Only the ion F⁻ was searched, between the film's atoms or in the place of an O that it pushes out. The first starts lay within about 3.5 Å of the chosen O, and were followed wherever they relaxed to. A formation energy has the Fermi level at the same method's conduction edge, counts F from ½F₂ at rest, and has Kumagai and Oba's correction for a charge's images. The edges are from a 2×2×2 mesh through Γ. Electrons that spread over more than a quarter of the atoms are the band's, and give no value. Atoms' charges and spins, lengths and harmonic wavenumbers are r²SCAN's, the last with all but the defect's own atoms held. A free energy adds the ideal gases, those atoms' modes and an O₂'s spin states, less the chosen O's three modes for each O of the film that those atoms include or replace, and no other change in the film's vibrations or edges. To see whether the glass itself had relaxed, each of r²SCAN's forms was undone and relaxed, which can miss a gain. A form one hop away wasn't, and may include one. It's the end of a hop that was recorded, and others may end lower. In, Ga and Zn count as bonded to O, F or N within 2.65, 2.35 and 2.5 Å, and to Cl within 0.35 more. Two anions are bonded within 2.1 Å, or 2.3 with Cl. A metal's count of O leaves out an added O₂. Its bond to O is broken or made if it passes that length by 0.15 Å on both sides. Coordinates are in Å from the middle of the defect's anions, or from the O that has most of a lone hole, as are a form's distances to the chosen site and to other forms. The film's change leaves out any atom that is added or taken out, with its bonds.", "film's_making": "The film is modelled by 7 cubic, periodic and stoichiometric cells of 174 atoms, with no surface and no hydrogen of their own. A learned potential cooled each from a melt, at 10 K/ps from 1,900 to 700 K, at no pressure. 1 more of this film's cells was dropped for beginning to crystallise. r²SCAN relaxed the cells to zero pressure, though a cube keeps a shear stress of about 1 GPa, and aged them: it put a vacancy (neutral, and +2) or a proton at each O, or a hydride beside each metal atom, relaxed, undid that and relaxed again, and kept any form that was over 0.04 eV lower with no O–O or metal–metal bond. A wider search can still find lower ones. A sputtered or ALD film isn't made so, and its structure may differ.", "known_errors": "At 30 sites of ten such defects in three compositions, r²SCAN's search was repeated with up to twice the starts and other random shakes. Of their 55 forms, 51 kept their energy within 0.05 eV. The other four differed by 0.3 to 0.5 eV (20 to 35% of r²SCAN's mean gap), two each way, so a search can miss a lower form. In cells four times as large, relaxed again in r²SCAN at the lower cutoff and with no new search, 55 formation energies moved by 0.13 eV, and 39 levels by 0.12 (root mean squares; both about 9% of that gap). Those of charged added O, of two holes and of two trapped electrons moved by up to 0.5. At the same structures, 16 r²SCAN levels differed in VASP by 0.04 eV, and 47 formation energies by 0.08 (root mean squares; 3 and 6% of that gap).", "lab_check": "No energy or level of this defect in an amorphous film was compared with a measurement, so those and their trends with composition are unchecked. In crystals, the enthalpies of making ZnF₂ and GaF₃ from their metals' oxides and F₂, with O₂ given off, were compared with measured ones, at 298 K and with r²SCAN's harmonic modes. HSE06's were 2.5% off (0.05 eV for each F; a root mean square), within our bar of 0.2 eV, r²SCAN's and DD-PBE0's 3%, and HISS's 6%. HSE06's gap of amorphous InGaZnO₄ is 21% under measured ones, and DD-PBE0's and HISS's are 8 to 9% over.", "cell": {"atoms": "In48 Ga12 Zn12 O102", "side_Å": 13.18, "film's_density_g/cm³": 6.37}, "site": "cell 3, site 84, an O that was chosen at random, apart from its cell's others", "cell's_gap_eV": {"r²SCAN": 1.34, "HSE06": 2.36, "DD-PBE0": 3.12, "HISS": 3.26, "HSE06, relaxed": 2.43}, "calculated_static_permittivity_in_the_correction": 14.0, "charges": [{"charge": "−1", "starting_structures": "45", "it_is": "a fluoride ion", "its_anions": [{"atom": "F", "its_metals_(and_how_many_O_each_has)": "In at 2.11 Å (4 O), In at 2.18 Å (5 O)", "Bader_charge_e": -0.81}], "from_the_chosen_site_Å": 3.31, "film's_change": {"furthest_move": "O by 1.46 Å", "move_over_0.5_Å": "2 O", "bonds_broken": "3 In–O", "bonds_made": "1 In–O and 1 Ga–O"}, "atoms_within_3.5_Å_xyz": "F 0.00 0.00 0.00; In 0.91 0.24 -1.89; In -1.49 0.38 1.55; In -1.34 -2.13 -1.10; O -0.34 -1.11 2.54; O 0.37 -1.72 -2.22; O 2.18 1.62 -0.91; O -2.69 -1.03 0.07; O -2.32 1.74 0.20; In 1.73 2.05 1.18; O -0.26 2.17 2.13; O -1.89 -0.23 -2.58; O 2.35 0.25 2.20; Ga 1.47 -1.24 2.75; Zn -1.05 3.27 0.65", "its_own_atoms'_wavenumbers_cm⁻¹": [447, 184, 146], "formation_energy_eV": {"r²SCAN": -3.22, "HSE06": -3.2, "DD-PBE0": -3.55, "HISS": -3.94, "HSE06, relaxed": -3.24}, "of_which_the_images'_correction_in_r²SCAN_eV": 0.09, "to_add_for_a_free_energy_eV": {"against": "1 bar of F₂", "100 °C": 0.31}}], "note_on_the_runs": "A run of rough relaxations has up to four, with the time of all and the steps of the longest.", "run_times": ["rough r²SCAN relaxations of a search, in our DFT code, 13 runs (174 to 175 atoms): 179 to 1,644 s each on 4 vCPUs (AMD EPYC, Intel Xeon).", "relaxations with a learned potential, and not DFT (175 atoms): 7 s on one shared H100.", "r²SCAN relaxation and single point, in our DFT code, 2 runs (174 to 175 atoms): 209 to 215 s each on 8 vCPUs (AMD EPYC).", "single points in HSE06, DD-PBE0, HISS, with the search for lower states, in our DFT code (175 atoms): 68 s on one H100.", "HSE06 relaxation and single point, in our DFT code (175 atoms): 24 s on one H100.", "r²SCAN force constants by finite differences, in our DFT code, 2 runs (174 to 175 atoms): 232 to 327 s each on 8 vCPUs (AMD EPYC).", "the molecule F₂ in each method, with its modes, in our DFT code (2 atoms): 210 s on 8 vCPUs (Intel Xeon).", "rough r²SCAN relaxations of a search, in our DFT code (174 atoms): 46 s on 8 vCPUs (AMD EPYC).", "single points in HSE06, DD-PBE0, HISS, with the search for lower states, in our DFT code (174 atoms): 44 s on one H200.", "HSE06 relaxation and single point, in our DFT code (174 atoms): 23 s on one H200.", "single points in r²SCAN, HSE06, DD-PBE0, HISS, with the search for lower states, in our DFT code (174 atoms): 149 s on one H200.", "single points in HSE06, with the search for lower states, in our DFT code (174 atoms): 43 s on one H200."]}